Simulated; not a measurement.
{"defect": "a dangling bond on Ge, backed by three Ge", "passivant": "H", "place": "2.3 Å into the Ge from interface 1, Ge(001) under GeO₂", "stack": "GeO₂ on Ge(001) (model 2)", "series": ["one dangling bond's passivants (at H98, a dangling bond on Ge, backed by three Ge) in a stack of GeO₂ on Ge(001) (model 2), by the passivant", "H on the dangling bonds in a stack of GeO₂ on Ge(001) (model 2)"], "model": "The clean cell has 192 atoms and is 11.4 × 11.4 Å in the plane. It repeats 18 Å of Ge and 10 Å of amorphous GeO₂, with no vacuum. In the plane the Ge has r²SCAN's lattice constant (a = 5.677 Å). The film is one small, fully bonded network of about 3.7 g/cm³, which stands in for the glass. The channel's atoms with one, two and three bonds to O number 3, 6 and 1 at interface 1, and 3, 3 and 4 at interface 2. The cell is one of 48 networks that were annealed by switching bonds under a model of springs, with four H atoms on chosen sorts of site. The learned potential PET-MAD relaxed the lowest, and r²SCAN chose among eight for a low energy, a clean gap, a small field in the channel and a usual density. The cell was aged until 47 anneals and pushes with PET-MAD proposed nothing that r²SCAN put 0.01 eV lower. r²SCAN then relaxed its atoms and its period. A real interface has many local structures, and this is only one.", "method": "Plane-wave PAW DFT in our DFT code, with waves that fade out about a cutoff of 510 eV and end at 561, the one k-point (¼, ¼, ¼) and 0.01 eV of Gaussian smearing. The meta-GGA r²SCAN and the screened hybrid HSE06 each relaxed all the atoms, at a fixed lattice. The learned potential PET-MAD, which knows no charge, relaxed 10 starts of the bare defect and 12 with the passivant, and proposed their forms. Rough neutral single points, and then the relaxed states' orbitals, suggested which charges could be stable with the Fermi level between about -1.6 and 2.0 eV on HSE06's scale below. No charge past ±4 was tried, nor past ±2 in a cell that differs from the clean one only by an O atom or an added H. r²SCAN relaxed the likeliest forms, and any that were built by rule, with the charge +1, 0 or −1 when bare and 0 with the passivant. In each charge that the passivated one held, it also relaxed any new form among the lowest two that another learned potential found from those forms and 32 or more distortions. HSE06 relaxed the lowest of them, and further starts. Each charge's lowest state was then solved again with a free spin and a search for lower electronic states. A charge counts only if it stays at the defect, and its periodic images are removed by this study's own solution of Komsa and Pasquarello's model for layered dielectrics. The single points are only of the charges that HSE06 holds. So small a cell can't show a shallow level. A layer's band edges are calculated apart, in the same functional on a k-mesh, and lined up by the potential at its inner atoms. They are the bulk material's, and lack a thin layer's confinement, though a monolayer's are those of the lone sheet. A crystal's have r²SCAN's shift from spin–orbit coupling, which nothing else has, and a glass's lie in the tails of its bands. No energy has vibrations or temperature.", "known_errors": "Against 10 measured activation energies of H₂'s reaction with dangling bonds and of the H's loss, with zero-point terms, HSE06 was 0.35 eV off on average (16% of their size). That missed our marks, but beat predicting no change between like cases. The others' mean misses were: HISS 0.36 eV (17%), r²SCAN 0.39 eV (18%). At the Si and Ge of a channel, its barriers counted from H₂ in the gas were on average 0.33 eV too low (21%), and its energies to free an H atom 0.48 eV too high (18%). Some of the measured barriers count from H₂ dissolved in the oxide, which could move that first error by 0.1 eV (6%) either way. Those are all in Si, SiGe, SiC or SiO₂, and no other material's, passivant's or step's energy was checked. r²SCAN's anharmonic X–H stretches were on average 2.6% from 12 measured ones, some of them on free surfaces. That failed our check, as it did no better between like cases than predicting no change. Against 10 measured levels of dangling bonds at Si and SiC under SiO₂, HSE06 was 0.58 eV off on average (28% of the gap). That failed our check, as it did no better between like cases than predicting no change. On Si its +1/0 levels were on average 0.31 eV too low (28%), and its 0/−1 levels 0.13 eV too high (12%). On SiC those of a C adatom over a second-layer C, which may not be the measured centre, were 2.01 eV too high (62%). Against 46 measured levels of main-group defects in bulk crystals, placed in the middle of such stacks' channels, HSE06 gave a value for 43, and was 0.13 eV off on average (7% of the gap). That missed our marks, but beat predicting no change between like cases. Against 24 measured levels of transition metals placed likewise, HSE06 was 0.18 eV off on average (13% of the gap). That passed our check. Against 9 measured levels in insulators, which are less surely assigned, HSE06 gave a value for 7, and was 0.54 eV off on average (8% of the insulator's calculated gap), mostly too low. That missed our marks, but beat predicting no change between like cases. Against 36 measured valence offsets at insulators, HSE06 was 0.73 eV off on average (36% of their size), mostly too low. That missed our marks, but beat predicting no change between like cases. HSE06's isotropic hyperfine couplings were a median of 22% from 9 measured ones. That missed our marks, but beat predicting no change between like cases. This stack's HSE06 barrier for holes from Ge into amorphous GeO₂, as a mean over its interfaces, is 0.71 eV (18%) under the median of 3 laboratories' measurements, which span 0.9 eV. A 4×4 k-mesh moved r²SCAN's formation energies of seven defects by up to 0.03 eV (about 1%) in a stack on Si that is 12 Å wide, and a Si vacancy's by 0.18 eV (about 5%) in one of 11 Å. The search for forms had one round unless the method says two, and it can miss a lower one, above all in a glass. After one round, a harder search put some charge over 0.1 eV lower in r²SCAN in 18 of 70 random defects, by 0.55 eV on average (19% of those formation energies) and up to 1.3. After two, a third round did so in 8 of 50 others, by 0.47 eV on average (23% of those formation energies) and up to 1.0. A state with fewer than two unpaired electrons had our DFT code's light search for lower electronic states, and its standard one lowered none of 180 such states. In 139 defects, VASP's r²SCAN levels on the same structures differed by 0.02 eV on average (0.8% of the first layer's HSE06 gap). In 73 cases drawn at random, a wider search from another seed found a passivated form over 0.1 eV lower in r²SCAN for 21, by up to 3.44 eV (74% of its binding energy). In 69 cases, VASP's r²SCAN binding energy on the same structures differed by 0.03 eV on average (0.5%).", "notes": ["The passivated site is the clean stack's own, which was built round this H.", "In each charge the search preferred forms in which the passivant stays as a cap on that atom. One with other bonds can be lower.", "The lone interstitial: In HSE06's charge +1 it brings the new bonds Ge51–H193 and Ge60–H193. In HSE06's charge −1 it brings the new bond Ge50–H193.", "Bare: At a level outside the gap of Ge, one of the two charges would in time give its carrier to those bands. It stays at the defect here, since this thin cell's gap is wider or its own atoms hold it.", "With the passivant: No other charge was run, as no form had an orbital at the defect that could take one in that range. This cell can't show a shallow level."], "conventions": "Edges, levels and orbitals count from each functional's own valence edge of Ge, where that layer comes nearest to the bare defect, though a lone interstitial inside that layer counts from the edge at its own place. A built-in field makes that edge vary with depth, which moves any energy that changes the charge. A binding energy is what it takes to remove the passivant, and a reaction energy is negative where passivation gives energy off. An energy at an edge or at mid-gap has the Fermi level there in Ge, and each defect in its lowest held charge. Atoms keep their numbers in the clean stack, added ones follow those, and z runs across the layers. Each near atom is at its periodic image nearest the defect, so a bond may cross the cell's edge. An IAO charge is an atom's charge in our DFT code's intrinsic atomic orbitals.", "band_edges_eV": {"HSE06": {"Ge": {"valence": 0.0, "conduction": 0.67}, "amorphous GeO₂": {"valence": -3.24, "conduction": 1.95}}, "HISS": {"Ge": {"valence": 0.0, "conduction": 0.93}, "amorphous GeO₂": {"valence": -3.72, "conduction": 2.56}}, "TASK": {"Ge": {"valence": 0.0, "conduction": 0.73}, "amorphous GeO₂": {"valence": -2.81, "conduction": 2.42}}, "r²SCAN": {"Ge": {"valence": 0.0, "conduction": 0.26}, "amorphous GeO₂": {"valence": -2.55, "conduction": 1.39}}, "G₀W₀ from HSE06, in the bulk crystal, on HSE06's scale, with no like correction to the defect's levels": {"known_error": "G₀W₀'s edges aren't shown to be better than the hybrids'.", "Ge": {"valence": -0.51, "conduction": 0.27}}}, "binding_energy_eV": {"against a free H atom": {"with both in charge 0": {"HSE06": 3.13, "HISS": 3.21, "r²SCAN": 3.15}, "at the valence edge": {"HSE06": 3.11, "HISS": 3.21, "r²SCAN": 2.94}, "at mid-gap": {"HSE06": 2.78, "HISS": 3.01, "r²SCAN": 2.81}, "at the conduction edge": {"HSE06": 2.44, "HISS": 2.55, "r²SCAN": 2.68}}, "against interstitial H, as found at one place 8.6 Å into the Ge": {"at the valence edge, where HSE06 gives that the charge +1": {"HSE06": 2.13, "r²SCAN": 2.01}, "at mid-gap, where HSE06 gives that the charge +1": {"HSE06": 2.13, "r²SCAN": 2.01}, "at the conduction edge, where HSE06 gives that the charge −1": {"HSE06": 1.48, "r²SCAN": 1.83}}}, "reaction_energy_at_mid-gap_eV": {"exchanging atoms with H₂ molecules": {"HSE06": -0.51, "HISS": -0.75, "r²SCAN": -0.48}}, "effect on the gap of Ge": {"bare, it has the charge −1 across the gap, as a fixed charge or an ionised acceptor; with the passivant, it is neutral across the gap": ["HSE06", "r²SCAN"], "bare, it has a deep level in the gap; with the passivant, it is neutral across the gap": ["HISS"]}, "lowest_held_charges_as_the_Fermi_level_rises_through_that_gap": {"bare": {"HSE06": ["−1"], "HISS": ["0", "−1"], "TASK": ["−1"], "r²SCAN": ["−1"]}, "passivated": {"HSE06": ["0"], "HISS": ["0"], "r²SCAN": ["0"]}}, "charge_transition_levels_eV": {"bare": {"+1/0": {"HSE06": -0.24, "HISS": -0.14, "TASK": -0.53, "r²SCAN": -0.43}, "0/−1": {"HSE06": -0.02, "HISS": 0.26, "TASK": -0.16, "r²SCAN": -0.21}}, "passivated": "No deep level was found."}, "agreement_of_the_functionals": {"spread_of_the_binding_energy_at_mid-gap": "0.23 eV, or 8% of HSE06's binding energy", "all_give_the_reaction_with_the_elements_one_sign": true, "all_give_one_effect_on_the_gap": false}, "bare_at_mid-gap_in_HSE06": [{"charge": "−1", "net_spin_moment_mu_B": 0, "atoms": [{"atom": "Ge90", "bonds_angstrom": {"Ge97": 2.459, "Ge81": 2.487, "Ge82": 2.506}, "bond_angles_degrees": [87.1, 91.8, 102.3], "iao_charge": -0.16, "iao_charge_in_the_clean_stack": 0.01}], "largest_move_of_a_host_atom_angstrom": {"within 5 Å": 0.56, "beyond": 0.13}, "included_correction_for_periodic_images_eV": 0.05}], "passivated_in_HSE06": [{"charge": "0", "net_spin_moment_mu_B": 0, "atoms": [{"atom": "Ge90", "bonds_angstrom": {"H98": 1.535, "Ge97": 2.402, "Ge81": 2.423, "Ge82": 2.433}, "bond_angles_degrees": [101.2, 107.1, 109.6, 110.2, 110.9, 117.5], "iao_charge": 0.01, "iao_charge_in_the_clean_stack": 0.01}, {"atom": "H98", "bonds_angstrom": {"Ge90": 1.535}, "iao_charge": -0.02, "iao_charge_in_the_clean_stack": -0.02}], "distances_across_the_defect_angstrom": {"Ge90–H98": 1.54}, "largest_move_of_a_host_atom_angstrom": {"within 5 Å": 0.0, "beyond": 0.01}, "included_correction_for_periodic_images_eV": 0.0, "near_atoms_angstrom": {"H98": [0.42, 0.43, 0.48], "Ge90": [-0.42, -0.43, -0.48], "Ge97": [-2.02, -1.75, 0.74], "Ge81": [-1.89, 1.0, -1.77], "Ge82": [1.0, -1.98, -1.7], "O153": [0.14, -1.54, 3.06], "O172": [2.7, -0.81, 1.99], "O157": [-3.17, -0.6, 1.48], "O156": [2.04, 2.69, 1.41], "Ge106": [-0.63, -2.98, 2.32], "Ge95": [2.64, 2.77, -0.27], "Ge77": [2.38, -0.48, -3.09], "Ge76": [-0.46, 2.39, -3.18], "Ge110": [1.78, -1.14, 3.44], "Ge113": [-3.32, 2.33, -0.24], "Ge85": [3.77, 0.96, -1.62], "O167": [-1.59, 3.1, 2.71], "Ge73": [-3.33, -0.5, -3.14], "Ge74": [-0.43, -3.34, -3.18]}}], "hydrogen's_vibrations_in_r²SCAN": {"charge": "0", "stretches_with_only_that_bond's_atoms_moving_per_cm": [{"bond": "Ge90–H98", "length_angstrom": 1.534, "with_H": {"harmonic": 2072, "anharmonic_fundamental": 2003}, "with_D": {"harmonic": 1475, "anharmonic_fundamental": 1440}}], "harmonic_modes_of_its_H_with_all_other_atoms_held_per_cm": [545, 573, 2058], "their_zero_point_energy_eV": {"H": 0.197, "D": 0.139}}, "higher_forms_with_the_passivant": {"charge 0": {"r²SCAN": [{"eV_higher": 0.74, "net_spin_moment_mu_B": 0, "new_bonds_angstrom": {"Ge97–O153": 1.76, "Ge106–Ge110": 2.56}, "broken_bonds_angstrom": {"Ge97–Ge106": 3.18, "Ge110–O153": 3.59}}]}}, "run_times": ["r²SCAN relaxation in our DFT code, 41 runs (191 to 193 atoms): 68 to 2,062 s each on 16 vCPUs (AMD EPYC, AMD EPYC 9755, Intel Xeon, Intel Xeon 6975P-C).", "search of the defect's forms with the learned potential PET-MAD, 4 runs (191 to 193 atoms): 156 to 178 s each on 16 vCPUs (AMD EPYC, Intel Xeon).", "r²SCAN single point with a search for lower states in our DFT code, 8 runs (191 to 193 atoms): 143 to 675 s each on 16 vCPUs (AMD EPYC, Intel Xeon, Intel Xeon 6975P-C).", "r²SCAN rough single points on the proposed forms in our DFT code, 10 runs (191 to 193 atoms): 48 to 243 s each on 16 vCPUs (AMD EPYC, AMD EPYC 9755, Intel Xeon).", "HSE06 relaxation in our DFT code, 7 runs (192 to 193 atoms): 273 to 1,228 s each on 32 vCPUs (AMD EPYC, AMD EPYC 9755, Intel Xeon).", "HSE06 single point with a search for lower states in our DFT code, 5 runs (191 to 192 atoms): 41 to 47 s each on one H200.", "HSE06 relaxation in our DFT code, 5 runs (191 to 192 atoms): 17 to 33 s each on one H200.", "HISS single point with a search for lower states in our DFT code, 4 runs (191 to 192 atoms): 56 to 66 s each on one H200.", "HISS single point with a search for lower states in our DFT code (191 atoms): 60 s on one H100.", "TASK single point with a search for lower states in our DFT code, 4 runs (191 to 192 atoms): 150 to 398 s each on 16 vCPUs (AMD EPYC).", "relaxations with a learned potential, and not DFT, 7 runs (192 to 193 atoms): 4 to 10 s each on one shared H100.", "r²SCAN displacements of hydrogen in our DFT code (192 atoms): 477 s on 16 vCPUs (AMD EPYC).", "HSE06 single point with a search for lower states in our DFT code, 3 runs (193 atoms): 791 to 1,430 s each on 32 vCPUs (AMD EPYC, Intel Xeon)."]}